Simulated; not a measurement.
{"series": "Si3H8* + F* → SiH3SiH2SiH2* + HF* on PtSi(011)", "what_changes": "the layer that covers the face", "about": "These values are gathered from the members' own records, and the series may have further members that aren't given here. A pair of members is compared in the methods that have both. The methods disagree on it if two put it in opposite orders, each by more than any stated margin, and it's otherwise too close to tell if one is within that margin. Signs are counted likewise. A percentage is null where the mean size is within the margin. Agreement between methods doesn't show that they're right.", "quantities": [{"quantity": "the top above the reactants, in eV", "methods_and_checks": ["Plane-wave PAW DFT. rev-vdW-DF2 made the structures and vibrations, from starts that learned potentials proposed, and r²SCAN+rVV10, optB88-vdW and RPBE are single points on those structures. optB88-vdW is close kin to rev-vdW-DF2, so their agreement shows little. RPBE has no dispersion, so it binds large fragments too weakly, to the slab and to each other. A star marks what is adsorbed. Energies are electronic, with no zero-point energy unless they say so. PET-MAD ran with D3 dispersion. A covered cell keeps its whole layer, and no barrier to getting through that is counted. Against 15 barriers of small molecules on Ru, Rh, Ir and NiAl, derived from measurements (three are those of functionals that match molecular beams, one of them RPBE), the mean absolute error was 0.41 eV (46% of the mean size) in rev-vdW-DF2, 0.50 (55%) in r²SCAN+rVV10, 0.35 (39%) in optB88-vdW and 0.16 (18%) in RPBE. On average rev-vdW-DF2 put the 7 from the gas 0.56 eV (77%) too low, the 5 splittings on the surface 0.29 eV (31%) too low and the 3 recombinations 0.28 eV (22%) too high. In rev-vdW-DF2, 29 differences between them of over 0.2 eV (0.87 on average) were 58% off, and 86% had the right sign. So rev-vdW-DF2 missed our pass mark (0.2 eV and 25%, with differences under 50% off and 85% right in sign). RPBE met it. Trends between faces are barely tested. No measured case had a halogen, a precursor or a large ligand, or was on Mo or a silicide. That check is of clean faces. Among spectators only two values were checked, water's binding among O on Ru and CO's barrier to burning among O on Rh (with 0.44 of a layer, against the measured 0.5), and the mean absolute error was 0.18 eV (20% of the mean size) in rev-vdW-DF2, 0.33 (37%) in r²SCAN+rVV10, 0.18 (21%) in optB88-vdW and 0.27 (30%) in RPBE. These are too few for a pass."], "members": [{"member": "none", "note": "On the lowest proposed path DFT couldn't converge this step's saddle, so the barrier is only an estimate, which may be too high or too low.", "rev-vdW-DF2": 1.78, "r²SCAN+rVV10": 1.81, "optB88-vdW": 1.95, "RPBE": 1.92}, {"member": "F*, 8 in the cell, or 5.1 a nm²", "note": "Its own record lists doubts.", "rev-vdW-DF2": 1.97, "r²SCAN+rVV10": 2.15, "optB88-vdW": 2.13, "RPBE": 2.12}], "agreement": {"margin": 0.05, "all methods but RPBE": {"on_each_member's_sign": {"agree": 2, "disagree": 0}, "on_each_pair's_order": {"agree": 1, "disagree": 0}}, "all methods": {"on_each_member's_sign": {"agree": 2, "disagree": 0}, "on_each_pair's_order": {"agree": 1, "disagree": 0}}, "r²SCAN+rVV10 against rev-vdW-DF2": {"on_each_member's_sign": {"agree": 2, "disagree": 0}, "on_each_pair's_order": {"agree": 1, "disagree": 0}, "mean_difference": 0.105, "mean_absolute_difference_as_percent_of_the_mean_size": 5.6, "mean_absolute_difference_in_changes_between_members_as_percent_of_their_mean_size": 78.9}, "optB88-vdW against rev-vdW-DF2": {"on_each_member's_sign": {"agree": 2, "disagree": 0}, "on_each_pair's_order": {"agree": 1, "disagree": 0}, "mean_difference": 0.165, "mean_absolute_difference_as_percent_of_the_mean_size": 8.8, "mean_absolute_difference_in_changes_between_members_as_percent_of_their_mean_size": 5.3}, "RPBE against rev-vdW-DF2": {"on_each_member's_sign": {"agree": 2, "disagree": 0}, "on_each_pair's_order": {"agree": 1, "disagree": 0}, "mean_difference": 0.145, "mean_absolute_difference_as_percent_of_the_mean_size": 7.7, "mean_absolute_difference_in_changes_between_members_as_percent_of_their_mean_size": 5.3}}}]}